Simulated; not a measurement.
{"formula": "Li3SrOsN3", "space_group": "R-3", "property": "a calculation that gave no result", "of": {"calculation": "magnetocrystalline anisotropy", "settings": {"functional": "r2SCAN", "self-consistent": false}}, "method": {"name": "magnetocrystalline anisotropy, for the crystal as relaxed in r²SCAN", "program": "dft"}, "notes": ["The remaining notes are on the crystal's structure and ground state.", "The magnetic orders were compared without spin–orbit coupling, which is strong on Os, and can change which is lowest.", "r²SCAN can choose the wrong magnetic order, or give one to a crystal that really has none."], "caution": "The crystal's structure or ground state is in some doubt; see the notes after the results.", "structure": {"cell": {"a": 5.874, "c": 19.557}, "sites": [["Li", "18f", 0.0246, 0.3934, 0.3686], ["Sr", "6c", 0, 0, 0.1624], ["Os", "6c", 0, 0, 0.4387], ["N", "18f", 0.0041, 0.3072, 0.5935]], "relaxed_in": "r²SCAN", "starting_structure": "a calculated one, made by putting other elements into a structure from the Materials Project or the Crystallography Open Database and relaxing it with the learned potential PET-OMat"}, "ground_state": {"method": "r²SCAN", "program": "dft", "energy_above_hull_meV_per_atom": 20, "magnetic_order": "antiferromagnetic"}, "notes_on_the_results": {"notes": ["The anisotropy is not settled, since second variation couldn't be solved, and self-consistent runs alone aren't made for an order of so low a symmetry. The finest k-mesh has 48 points, with a smearing of 0.05 eV.", "The remaining notes are on the crystal's structure and ground state.", "Calculated moments can open a gap as narrow as this crystal's in one that is really a metal, as r²SCAN's do in TaSe₂, though a real gap may also be wider."]}, "run_times": {"this_calculation": ["r²SCAN single point with force-theorem magnetic anisotropy, stopped by an error (32 atoms, 48 k-points, spin-polarised): 2.4 min on 16 vCPUs (Intel Xeon).", "r²SCAN single point (32 atoms, 48 k-points, spin-polarised): 56 s on 16 vCPUs (Intel Xeon).", "pymatgen, Ewald sums of magnetic dipoles: 1 s on 4 vCPUs (AMD EPYC).", "Together these used 53 vCPU-minutes."]}}